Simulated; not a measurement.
{"formula": "TlBiCuCl6", "space_group": "C2", "property": "band gap", "method": {"name": "HSE06, without phonons or spin–orbit coupling, but for the values that name the coupling", "program": "dft", "known_error": "In our tests on 44 magnetic insulators of 3d metals, HSE06 missed the measured gap, mostly an edge of absorption, by 0.7 eV on average, and was usually too wide."}, "notes": ["Whether the gap is direct is judged in the zone of the magnetic cell, which is twice as large as the crystal's primitive cell and folds its bands.", "That is with the moments along c, and is only an estimate, since a magnet's band edges may be other states in the two methods.", "The remaining notes are on the crystal's structure and ground state.", "r²SCAN binds monovalent Cu in halides too weakly against divalent Cu and the metal, by 0.3 to 0.5 eV for each Cu atom in our tests against measurement. So it makes the real CuCl, CuBr and CuI unstable, and halides with less Cu too stable.", "r²SCAN+rVV10 can choose the wrong magnetic order, or give one to a crystal that really has none."], "structure": {"cell": {"a": 6.96, "b": 11.335, "c": 6.699, "beta": 94.65}, "sites": [["Tl", "2a", 0, 0, 0], ["Bi", "2b", 0, 0.6649, 0.5], ["Cu", "2b", 0, 0.322, 0.5], ["Cl", "4c", 0.1262, 0.4632, 0.7176], ["Cl", "4c", 0.1672, 0.1794, 0.691], ["Cl", "4c", 0.1884, 0.8062, 0.756]], "relaxed_in": "r²SCAN+rVV10", "starting_structure": "a calculated one from the Alexandria database"}, "values": {"band_gap_eV": 2.19, "gap_type": "indirect", "least_direct_gap_eV": 2.23, "band_gap_with_spin_orbit_eV": 2.16, "sizes_of_the_largest_moments_within_atomic_spheres_μB": {"Cu": 0.66}}, "ground_state": {"method": "r²SCAN+rVV10", "program": "dft", "energy_above_hull_meV_per_atom": 54, "band_gap_eV": 1.03, "band_gap_with_spin_orbit_eV": 1.0, "magnetic_order": "antiferromagnetic"}, "notes_on_the_results": {"notes": ["The gap with spin–orbit coupling is HSE06's, less the 0.03 eV that the coupling takes from the gap in r²SCAN+rVV10 on this structure.", "The coupling changes the ground state's gap by at most a third, and on average narrows its direct gaps by under a third of the least one, so the bands are taken not to be inverted by it."]}, "run_times": {"this_property": ["HSE06 single point with band energies (18 atoms, 18 k-points, bands at 6 k-points, spin-polarised): 47 s on 16 vCPUs (AMD EPYC)."]}}